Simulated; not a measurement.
{"material": "amorphous Si₃₆Al₃₅Hf₂₉ oxynitride with 20% N", "nominal_atomic_percent": {"Al": 13.16, "Hf": 10.91, "N": 12.48, "O": 49.91, "Si": 13.54}, "how_its_cells_were_made": "The learned potential PET-MAD-S 1.6 cooled 6 melts of about 101 atoms (starting temperature 4000 to 4400 K) at 88 to 98 K/ps, with its pressure corrected to DFT's, to 45% of their starting temperature, and then to 300 K in a few ps. VASP, in r²SCAN+rVV10 without spin, then relaxed each glass's atoms and volume at 0 K. Springs kept the hot anions from pairing. So fast a quench leaves more disorder than a real glass has, and the composition may really crystallise or unmix.", "cell": "Number 1 of 6. One cell's values scatter about the glass's.", "atoms_in_the_cell": {"Al": 13, "Hf": 11, "N": 13, "O": 50, "Si": 14}, "structure": {"method": "A learned potential's quench, last relaxed in r²SCAN+rVV10 by our DFT code.", "cubic_cell_side_angstrom": 10.776, "positions_angstrom": {"Al": [[8.74, 1.49, 4.47], [3.74, 2.8, 9.89], [0.87, 2.75, 8.48], [9.07, 1.72, 1.76], [6.31, 2.7, 2.47], [2.78, 6.73, 4.97], [0.15, 10.13, 3.34], [1.54, 9.33, 1.04], [1.88, 5.26, 10.12], [0.64, 5.74, 7.17], [0.62, 2.36, 2.97], [4.04, 8.05, 2.51], [8.66, 7.22, 7.91]], "Hf": [[9.25, 8.38, 0.53], [8.99, 0.49, 9.08], [6.39, 9.22, 8.97], [7.3, 5.01, 0.8], [1.0, 10.26, 6.96], [7.29, 5.14, 4.59], [3.12, 3.87, 4.03], [3.56, 0.86, 2.14], [9.84, 7.0, 4.91], [6.18, 1.64, 10.18], [3.34, 1.39, 7.19]], "N": [[3.18, 10.0, 6.44], [3.96, 5.35, 5.21], [7.75, 0.18, 5.41], [7.48, 9.2, 1.88], [1.31, 1.56, 6.62], [5.39, 3.21, 9.14], [0.91, 5.53, 0.95], [1.4, 6.28, 8.74], [4.22, 8.89, 8.9], [5.9, 9.51, 6.96], [10.15, 1.03, 3.2], [4.79, 2.73, 3.53], [7.12, 0.66, 8.31]], "O": [[4.33, 0.8, 9.03], [4.21, 1.94, 0.53], [4.65, 5.57, 7.99], [9.71, 10.51, 7.06], [8.09, 6.84, 1.39], [6.77, 4.63, 2.72], [9.66, 7.24, 9.46], [9.1, 4.62, 0.06], [2.4, 7.75, 1.68], [5.94, 5.67, 10.36], [4.65, 9.6, 2.01], [2.08, 10.7, 8.59], [6.7, 3.09, 0.77], [3.73, 0.28, 4.08], [8.41, 1.27, 0.16], [9.62, 2.45, 5.63], [9.73, 6.19, 6.96], [7.83, 7.19, 3.94], [6.43, 6.13, 6.11], [3.26, 8.33, 4.13], [0.69, 8.52, 10.46], [3.7, 2.88, 5.8], [10.4, 3.06, 1.61], [0.75, 3.81, 9.99], [8.53, 9.51, 9.88], [2.28, 2.46, 2.47], [1.28, 9.95, 4.84], [3.52, 4.63, 10.21], [10.55, 1.57, 9.02], [2.59, 2.67, 8.62], [7.15, 7.47, 8.7], [0.17, 7.07, 3.16], [5.98, 10.33, 10.69], [2.86, 10.28, 0.23], [10.53, 9.33, 1.74], [5.58, 7.21, 2.53], [1.8, 10.45, 2.42], [6.61, 3.38, 5.39], [4.02, 7.49, 6.46], [7.93, 2.24, 3.05], [9.21, 5.17, 4.6], [0.56, 3.94, 7.09], [2.45, 5.77, 3.27], [1.15, 6.56, 5.66], [8.59, 8.27, 6.43], [0.48, 8.53, 7.79], [9.75, 9.25, 4.53], [5.37, 1.26, 6.2], [5.94, 0.9, 2.03], [1.05, 3.32, 4.48]], "Si": [[2.92, 9.87, 4.76], [3.39, 10.25, 9.48], [10.6, 4.28, 0.5], [6.14, 10.14, 1.54], [0.48, 7.62, 9.11], [5.02, 4.83, 9.35], [4.31, 8.96, 7.18], [8.87, 9.75, 5.83], [0.38, 2.77, 5.9], [1.37, 6.49, 2.26], [5.24, 2.57, 5.17], [4.87, 6.03, 6.46], [7.15, 7.68, 2.55], [6.59, 0.25, 6.68]]}}, "density": {"method": "The volume that VASP's r²SCAN+rVV10 gave after the learned potential's quench.", "known_error": "It was 4% from the measured density (root mean square) in 45 oxide glasses and dense films.", "g_per_cm3": 4.9}, "thermal_conductivity": {"method": "Calculated by the harmonic theory of Allen and Feldman, in r²SCAN+rVV10 without spin, by our plane-wave PAW DFT code. That relaxed the cell's atoms again at its volume, to 0.003 eV/Å, and found its force constants by perturbation theory, at 500 eV and Γ. They were interpolated to 4×4×4 wavevectors, with the long-ranged forces of the Born charges. A mode's diffusivity sums its couplings to the others by the heat flux, and we gave that sum's delta function a Gaussian's standard deviation of 1.4 meV, which is four spacings of the lower half of the modes. The modes have Bose–Einstein statistics, and the structure is frozen at every temperature. Anharmonicity, the long free paths of sound waves, any electrons' heat and a film's interfaces are left out.", "known_error": "It usually reads low, and it failed its check on films. For about 55 bulk oxide glasses at room temperature, it gave a median 0.8 of the measured value, and 0.65 to 1.1 for eight in ten. About a quarter of those were measured as diffusivities, which we multiplied by our own heat capacities. For 19 oxide and nitride films the median was 0.8 too, but that range was 0.5 to 1.6, and it predicted the changes between one laboratory's films no better than assuming none. In–Zn and In–Ga–Zn oxides read 0.45 to 0.75, and no oxide of Hf or Zr could be checked. Other temperatures are nearly unchecked, and the cold values can be much lower still, as Si₃N₄'s was at 100 K.", "at_300_k_w_per_m_k": 0.803, "along_x_y_and_z_at_300_k_w_per_m_k": [0.761, 0.782, 0.867], "by_temperature_w_per_m_k": {"100 K": 0.343, "150 K": 0.51, "200 K": 0.637, "250 K": 0.732, "300 K": 0.803, "400 K": 0.9, "500 K": 0.959, "600 K": 0.996}}, "dielectric_response": {"method": "Perturbation theory in r²SCAN+rVV10 by our DFT code, on a shifted 2×2×2 mesh, with the ions' part from the harmonic modes at Γ. One soft mode can dominate that part in a cell.", "known_error": "These weren't themselves checked against measurements. In 356 oxide cells both constants were a median 2% above those of a method in VASP, whose static constant erred by about 25% against measured oxides. That one was 1.6 to 1.8 times too high for five of nine films with much La or Zr, and only 0.4 to 0.6 of the four highest measured constants, those of Nb₂O₅, SrTa₂O₆, LaLuO₃ and a bismuth borate.", "electronic_dielectric_constant": 3.36, "static_dielectric_constant": 10.0, "mean_born_charges_e": {"Al": 2.85, "Hf": 4.48, "N": -2.3, "O": -2.05, "Si": 3.27}}, "run_times": ["r²SCAN+rVV10 relaxation, perturbation theory with a field and Allen–Feldman sums in our DFT code (101 atoms): 594 s on 16 vCPUs (AMD EPYC)."]}